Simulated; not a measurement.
{"formula": "RhTe2", "space_group": "C2/m", "property": "relaxed structure and formation energy", "method": {"name": "r²SCAN", "program": "dft", "known_error": "On compounds other than oxides and halides in our tests, it missed measured formation enthalpies by 0.06 eV per atom and volumes by 1.6% on average. Its competing phases and elements may have used any of our builds. Put on one zero, their energies agreed within 0.13 meV per atom in nine of ten, but about one magnetic run in fifty ended in another state."}, "notes": ["A learned potential took the relaxation's first steps, and DFT finished it. No distortion of lower symmetry was looked for, except any that an order of spins or orbitals brings, so the crystal may be unstable against one.", "The values with spin–orbit coupling rest on a further run, with no atom moved. All the others leave it out.", "The hull is built from a list of measured and predicted phases of these elements, in the same method. Most of those were relaxed by a learned potential and then loosely by DFT, which in a few left the potential's cell as it was.", "In our tests the cohesive energies of 22 transition metals missed by 0.4 eV per atom on average, and a compound carries its elements' errors in proportion.", "The states at the Fermi level are averaged over about 0.1 eV.", "A label such as Rh1 counts that element's sites, in the structure's order.", "The formation energy is relative to fcc Rh and trigonal Te."], "structure": {"cell": {"a": 20.063, "b": 4.018, "c": 5.383, "beta": 90.09}, "sites": [["Rh", "2a", 0, 0, 0], ["Rh", "4i", 0.341, 0, 0.5095], ["Te", "4i", 0.1207, 0, 0.208], ["Te", "4i", 0.2178, 0, 0.7374], ["Te", "4i", 0.4561, 0, 0.2828]], "relaxed_in": "r²SCAN", "before_relaxation": {"source": "a calculated one from the Alexandria database", "space_group": "C2/m", "cell": {"a": 20.168, "b": 4.054, "c": 5.369, "beta": 90.22}, "sites": [["Rh", "2a", 0, 0, 0], ["Rh", "4i", 0.341, 0, 0.5076], ["Te", "4i", 0.1212, 0, 0.2083], ["Te", "4i", 0.2182, 0, 0.7397], ["Te", "4i", 0.4559, 0, 0.2809]]}}, "values": {"formation_energy_eV_per_atom": -0.469, "energy_above_hull_meV_per_atom": 0, "cohesive_energy_eV_per_atom": 3.8, "band_gap_eV": 0.0, "states_at_fermi_level_per_eV_per_atom": 0.2, "unenhanced_sommerfeld_coefficient_mJ_per_K2_per_mol_of_atoms": 0.48, "density_g_per_cm3": 8.22, "volume_Å3_per_atom": 24.11, "magnetic_order": "none", "formation_energy_with_spin_orbit_eV_per_atom": -0.46, "band_gap_with_spin_orbit_eV": 0.0, "states_at_fermi_level_with_spin_orbit_per_eV_per_atom": 0.21, "dimensions_of_bonding": 3, "is_polar": false, "nearest_neighbours_Å": {"Rh–Te": 2.61}, "neighbours": {"Rh1": "6 Te at 2.67 Å [RhTe₆ octahedron, angles 82 to 98°]", "Rh2": "6 Te at 2.61 to 2.76 Å [RhTe₆ octahedron, angles 80 to 99°]", "Te1": "3 Rh (2 at 2.63 and 1 at 2.67 Å) and 1 Te at 3.20 Å", "Te2": "3 Rh (2 at 2.68 and 1 at 2.76 Å) and 1 Te at 3.20 Å", "Te3": "3 Rh (1 at 2.61 and 2 at 2.67 Å) and 1 Te at 2.93 Å"}, "lowest_mixture_of_other_formulas": [{"formula": "Rh9Te16", "space_group": "P2/m", "share_of_atoms": 0.694, "formation_energy_eV_per_atom": -0.439, "structure_is_from": "the Materials Project"}, {"formula": "Rh3Te8", "space_group": "R-3", "share_of_atoms": 0.306, "formation_energy_eV_per_atom": -0.394, "structure_is_from": "the Materials Project"}], "energy_above_that_mixture_meV_per_atom": -44}, "measured": ["Measured on RhTe2 (pyrite type, Pa-3): band gap 0 eV (a metal, no gap).", "Measured on RhTe2 (phase not stated): band gap 0 eV (a metal, no gap).", "Measured on RhTe2 (pyrite, Pa-3): density 8.84 g/cm³ (polycrystal).", "Measured on RhTe2 (pyrite, Pa-3): density 8.89 g/cm³ (polycrystal, X-ray density from lattice parameter).", "Measured on Te2Rh (Pa-3): volume 22.27 Å³/atom (diffraction)."], "notes_on_the_results": {"notes": ["Through its 6 Te, Rh1 shares edges with 2 Rh, and corners with 8 Rh (Rh–Te–Rh 120 to 124°). Through its 6 Te, Rh2 shares edges with 4 Rh, and corners with 4 Rh (Rh–Te–Rh 120 to 124°).", "Another structure of this formula, one built by analogy with a form of IrTe₂, in space group Pnma, lies 10 meV per atom above the crystal.", "Another structure of this formula, a measured one (COD 4124648) in space group Pa-3, lies 37 meV per atom above the crystal.", "The relaxed crystal is itself among the listed phases, one built by analogy with a form of IrTe₂.", "No lower state came from starting with parallel spins."]}, "run_times": {"relaxation_and_ground_state": ["The learned potential PET-MAD, first guess at the structure, which DFT may not use (9 atoms): 24 s on 4 vCPUs (Intel Xeon).", "r²SCAN single point, 2 runs (9 atoms): 10 s (48 k-points, spin-polarised) and 13 s (160 k-points, light settings) on 4 vCPUs.", "r²SCAN single point, 3 runs (9 atoms): from 7 s (160 k-points, spin-polarised, light settings) to 10 s (400 k-points) on 16 vCPUs (AMD EPYC), summing to 26 s.", "r²SCAN relaxation (9 atoms, 200 k-points, 6 steps): 15 s on 16 vCPUs (AMD EPYC).", "r²SCAN single point with band energies (9 atoms, 200 k-points, bands at 264 k-points): 23 s on 16 vCPUs (Intel Xeon).", "r²SCAN single point with density of states (9 atoms, 100 k-points, 800-point k-mesh for the density of states): 12 s on 16 vCPUs (AMD EPYC).", "r²SCAN+SOC single point with density of states (9 atoms, 100 k-points, 800-point k-mesh for the density of states): 37 s on 16 vCPUs (AMD EPYC).", "Together these used 33 vCPU-minutes."]}}